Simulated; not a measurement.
{"formula": "Pd2InGa", "space_group": "P2_1", "property": "orbital make-up of the electronic states", "method": {"name": "r²SCAN, with Löwdin's projections of the states", "program": "our DFT code", "known_error": "In our tests on 61 crystals, our DFT code and VASP agreed within 0.05 eV on a centre and 1 point on a share nine times in ten, but another choice of orbitals often changes a share by 10 to 60% of itself, and typically moves a centre by 0.1 eV, or by 0.3 for an early metal's d and 0.7 for a metal's p."}, "notes": ["Our DFT code projects the states on free atoms' orbitals, made orthogonal by Löwdin's method, and our own script averages over energy, so counts and shares are approximate.", "A shell's centre is the mean energy of the middle 80% of its filled states, over all its element's atoms, and its marks are the means around their 10% and 90% points. Its count includes its share of the bonds, so a formally empty shell has one too.", "Energies are from the Fermi level, and states are counted down to −12 eV, or −17 for In 5s, In 5p, Ga 4s and Ga 4p. A shell may have gaps between its marks, so its centre is a mean and needn't be a level. Weight in a distant band can pull a mark far out, and the centre too.", "Densities of states are of both spins, and are converged to about 5%, except beside narrow peaks and in dips. Those at the Fermi level are averaged over about 0.1 eV, so beside a steep edge they take in its tail.", "The rest of the states lies in shells that aren't named, such as most elements' outer s, or in no orbital, as between the atoms. Most metals' empty p shells aren't projected on, so their neighbours' counts and shares take in part of that weight.", "These states are calculated without spin–orbit coupling, which would split In 5p."], "values": {"filled_shells": {"Pd 4d": {"electrons_per_atom": 9.3, "centre_eV": -3.22, "lower_mark_eV": -4.9, "upper_mark_eV": -1.8}, "In 5s": {"electrons_per_atom": 1.0, "centre_eV": -6.16, "lower_mark_eV": -9.0, "upper_mark_eV": -1.2}, "In 5p": {"electrons_per_atom": 2.0, "centre_eV": -3.77, "lower_mark_eV": -7.9, "upper_mark_eV": -0.6}, "Ga 4s": {"electrons_per_atom": 1.1, "centre_eV": -6.51, "lower_mark_eV": -9.1, "upper_mark_eV": -1.2}, "Ga 4p": {"electrons_per_atom": 2.1, "centre_eV": -3.59, "lower_mark_eV": -7.5, "upper_mark_eV": -0.5}}, "states_at_the_fermi_level_per_eV_per_atom": 0.29, "mean_states_per_eV_per_atom_in_ranges_from_the_fermi_level": {"−1.5 to 0 eV": 0.41, "−0.3 to 0 eV": 0.39, "0 to 0.3 eV": 0.2, "0 to 1.5 eV": 0.22}, "shares_at_the_fermi_level_percent": {"Pd 4d": 31, "Ga 4p": 25, "In 5p": 22, "Ga 4s": 7, "In 5s": 7, "the rest": 7}, "states_at_the_fermi_level_per_eV_per_atom_of_its_element": {"Pd 4d": 0.18, "In 5s": 0.08, "In 5p": 0.26, "Ga 4s": 0.085, "Ga 4p": 0.29}}, "structure": {"cell": {"a": 5.066, "b": 5.102, "c": 5.08, "beta": 92.69}, "sites": [["Pd", "2a", 0.134, 0, 0.3754], ["Pd", "2a", 0.3491, 0.7238, 0.9048], ["In", "2a", 0.341, 0.5079, 0.4091], ["Ga", "2a", 0.1617, 0.196, 0.909]], "relaxed_in": "r²SCAN", "starting_structure": "a calculated one from the Open Quantum Materials Database"}, "ground_state": {"method": "r²SCAN", "program": "our DFT code", "energy_above_hull_meV_per_atom": 29, "magnetic_order": "none"}, "notes_on_the_results": {"notes": ["Within 1.5 eV of the Fermi level the density of states, per eV and atom and averaged over about 0.1 eV, is highest (0.47) at −0.60 eV. Within 1.5 eV of the Fermi level it is lowest (0.13) at +0.45 eV.", "The remaining notes are on the crystal's structure and ground state.", "Another structure of this formula, one from Alexandria in space group P6_3/mmc, lies 19 meV per atom below the crystal."]}, "run_times": {"this_property": ["Our DFT code, r²SCAN single point with density of states (8 atoms, 7×7×7 k-mesh, 13×13×13 k-mesh for the density of states): 1.7 min on 16 vCPUs (Intel Xeon)."]}}